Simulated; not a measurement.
{"property": "core-level binding energies and their shifts (XPS)", "surface": "AlN(0001), with three F for every four top Al atoms", "species": "EtOH (ethanol), adsorbed whole. Its O is bonded to 1 Al of the surface. It donates 1 hydrogen bond. Within the slab 3 Al–F bonds opened.", "structure_from": "r²SCAN+rVV10 in our DFT code relaxed it, after a search with a learned potential. It's the lowest structure found in which the adsorbate stays whole, and its reactions, which may lead lower, weren't searched for. In that functional it lies at -2.62 eV from the clean slab and the free adsorbate.", "series": ["Core levels after adsorption of water and the alcohols, ROH, on AlN(0001), with three F for every four top Al atoms, changing the group R", "Core levels after adsorption of EtOH on F-ended (0001) faces of semiconductors, changing the compound", "Core levels after adsorption of EtOH on AlN(0001), changing how the surface is ended"], "slab": "The slab was cut from the bulk crystal, with 4 bilayers, and H on three in four of the back's N atoms, which fills its bands. The lowest 2 bilayers and those H are held. The top's arrangement is the lowest in DFT of several that annealing with the learned potential PET-MAD-S proposed. Here its cell has 48 N, 48 Al, 15 H, 9 F, 2 C and O in all, on 1.00 nm², which makes 1.00 of the added species per nm². The slab is undoped, so the field of the crystal's spontaneous polarisation isn't screened by carriers. Its lowest empty level lies at its back, which narrows its gap and can take an adsorbate's electron. In the pattern that was calculated for this cell, two F in three lean into uneven bridges.", "definition": "A binding energy is the energy that takes one electron out of that atom's core shell, with the other electrons relaxed and the nuclei held, as in the main line of an X-ray photoelectron spectrum (XPS). It counts from the clean face's vacuum level, with the substrate's own lines held where they are on the clean face, as spectra are aligned in practice. A measured spectrum counts from the sample's Fermi level, and so lies several eV lower, so it's the distances between the lines here, the substrate's included, that compare with one. A shift is this line less the other, so that a positive one is a higher binding energy. Its initial-state part is the change in the depth of the shell's Kohn–Sham level without a hole, and its final-state part is the rest, which is negative where the hole is better screened. Satellites, multiplets and vibrations are left out.", "method": "Plane-wave PAW DFT in VASP 6.6.1, in r²SCAN, HSE06 and PBEsol, all on that one structure, with a cutoff of 450 eV, real-space projectors, Gaussian smearing of 0.05 eV, the Γ point, and the Coulomb kernel cut off across the vacuum. The PAW files are N_GW, Al_GW, H, F, C and O. Each energy is the difference of two self-consistent total energies, with and without the hole (ΔSCF). The hole is spherical and has no spin, and the rest of the core is frozen. The runs have no spin. The electron leaves the slab. Our own classical correction turns the thin slab, with a hole in every cell, into a thick solid with one hole. It treats the hole as a charge in a layered dielectric (after Komsa and Pasquarello, Phys. Rev. Lett. 110, 095505, 2013), whose permittivity is the slab's own answer to a field in r²SCAN. With a hole the bands' fillings are held, with few or no empty bands, so VASP's warnings of too few bands and of their order are expected. The energy is minimised until a step gains under 3 meV, or for at most 16 steps (twice, if those still gain over 30), in PBEsol from the ground state's orbitals, and then in each other functional from the last one's. That aims at the state which grows out of the ground state, though where the hole pulls an empty level down, electrons can drift into it. Charges are Bader's, from critic2, and count the hole's own. They're only a rough guide to a shift, since a hole makes its atom's basin swell, and the border between two atoms of one element moves easily. So a species' gain of Bader electrons overstates what the hole draws from the slab, most of all where its atom is bonded to the surface. A bond here is a distance within about 0.4 Å of the sum of two covalent radii.", "scale": "The calculation gives only differences, so each functional is made to match one measured line of each element, which no shift depends on: O 1s at 539.9 eV in H2O gas (as given by Ozaki et al., 2016); C 1s at 290.84 eV in CH4 gas (as given by Wang and Chong, 2025); Al 2p3/2 at 72.7 eV from the Fermi level in aluminium (as given by Preobrajenski et al., 2021), with HSE06 made to match r²SCAN on AlCl3 gas instead; F 1s at 694.31 eV in HF gas (as given by Beach, 1985); N 1s at 405.52 eV in NH3 gas (as given by Jana and Herbert, 2023). ", "known_errors": "Our lab check was on OH, water and small molecules on oxides, half of them on TiO₂. r²SCAN missed 14 measured shifts between two lines of one element in one sample by 0.30 eV on average, or 11% of their mean size (HSE06 by 0.31 eV and PBEsol by 0.29 eV), and by 1.1 at most, and had the right sign in 14 of the 14 of 0.2 eV or more. It missed 4 distances between lines of unlike elements by 0.34 eV on average, or 0.16% (HSE06 by 0.26 eV and PBEsol by 0.53 eV), and by 0.5 at most. That met our own marks. It had no case like this one, with such a species on this sort of substrate, so these values' errors may be larger. The scale of Al is set in a metallic crystal, and carries over to other materials less well. On such scales r²SCAN's binding energies of gases were off from measurements by -0.1 to +0.1 eV for Sn, -1.2 to -0.3 eV for Ti, -1.1 to -0.3 eV for Cr, +0.3 to +0.4 eV for Fe and +0.2 to +0.9 eV for Co (at most 0.3%), and no other element was tested. A distance between such a line and another element's has that error too, and shifts between like compounds should be surer. On the molecules by which we chose the PAW files, r²SCAN's shifts differed on average from those of all-electron PySCF, whose whole core relaxes, by 0.03 eV for O (2%; 8 molecules; 0.05 eV in the final-state part alone), 0.05 eV for C (1%; 10 molecules; 0.03 eV in the final-state part alone), 0.15 eV for Al (6%; 6 molecules; 0.09 eV in the final-state part alone), 0.03 eV for F (3%; 8 molecules; 0.01 eV in the final-state part alone) and 0.04 eV for N (1%; 8 molecules; 0.02 eV in the final-state part alone). In tests on a few insulators and semiconductors, a line moved by 0.03 eV on average and 0.16 at most with the holes twice as far apart, at the same coverage (21 holes, in PBEsol); by 0.03 eV on average and 0.10 at most with a thicker slab (9 holes, in PBEsol); by 0.01 eV on average and 0.08 at most with a finer k-mesh (15 holes, in PBEsol); by 0.03 eV on average and 0.13 at most with a cutoff of 600 eV and exact projectors (9 holes, in r²SCAN). Between our thin slabs of one compound, the distance of the substrate's own lines from each other varies by up to about 0.4 eV (0.7 in SrTiO₃). No shift of a surface species from a free molecule was checked against measurements, and such a one also has the error of the face's vacuum level. The lines are for this coverage, and include the field of the species in the other cells. In three PBEsol tests outside metals, a quarter of the coverage moved a line by 0.14 to 0.37 eV, or 14 to 27% of the species' change to the vacuum level. A line also depends on its structure: bonds 0.02 Å shorter moved one molecule's Hf 4f by 0.22 eV.", "substrate": {"about": "Its own lines are of a hole on one atom near the clean slab's middle, which is only 5 Å under its outermost atoms, moved by their initial-state shifts to the mean of that element's atoms there.", "doubt": "This polar slab has a field of its own, which tilted the inner levels by about 0.38 eV a bilayer in a PBEsol test of one ending. That lowers the top's lines against the substrate's own by roughly 0.55 eV, which isn't taken out, and can be most of a shift.", "binding_energy_eV": {"Al 2p3/2": {"r²SCAN": 80.04, "HSE06": 80.06, "PBEsol": 79.88}, "N 1s": {"r²SCAN": 403.33, "HSE06": 403.48, "PBEsol": 403.47}}, "standard_deviation_of_those_atoms'_levels_in_r²SCAN_eV": {"Al": 0.25, "N": 0.09}, "electronic_permittivity_in_the_slab's_middle_in_r²SCAN": 4.3, "change_of_the_vacuum_level_from_the_clean_face's_in_r²SCAN_eV": -0.33}, "lines": [{"line": "O 1s", "atom": "O1", "which_is": "O in EtOH, bonded to H and C, and to Al of the surface", "atoms_like_it_with_itself": 1, "bond_lengths_ang": {"H": [0.99], "C": [1.48], "surface Al": [1.84]}, "hydrogen_bonds": ["donated to F, 1.66 Å from the H"], "height_over_the_clean_face's_outermost_heavy_atom_ang": 0.1, "binding_energy_eV": {"r²SCAN": 539.83, "HSE06": 539.85, "PBEsol": 539.8}, "shifts": [{"from": "free EtOH's O bonded to H and C", "eV": {"r²SCAN": 1.07, "HSE06": 1.09, "PBEsol": 0.96}, "initial-state_part_in_r²SCAN_eV": 2.87, "final-state_part_in_r²SCAN_eV": -1.8}], "in_r²SCAN": {"bader_charge_without_and_with_the_hole_e": [-1.35, -0.85], "species'_gain_of_bader_electrons_with_the_hole": 0.15, "correction_for_the_hole's_images_already_included_eV": 3.45}}, {"line": "C 1s", "atom": "C2", "which_is": "C in EtOH, bonded to 2 H, O and C", "atoms_like_it_with_itself": 1, "bond_lengths_ang": {"H": [1.08, 1.09], "O": [1.48], "C": [1.5]}, "height_over_the_clean_face's_outermost_heavy_atom_ang": 1.4, "binding_energy_eV": {"r²SCAN": 292.63, "HSE06": 292.72, "PBEsol": 292.56}, "shifts": [{"from": "free EtOH's C bonded to 2 H, O and C", "eV": {"r²SCAN": 0.29, "HSE06": 0.34, "PBEsol": 0.21}, "initial-state_part_in_r²SCAN_eV": 1.44, "final-state_part_in_r²SCAN_eV": -1.15}], "in_r²SCAN": {"bader_charge_without_and_with_the_hole_e": [0.36, -0.62], "species'_gain_of_bader_electrons_with_the_hole": 0.11, "correction_for_the_hole's_images_already_included_eV": 3.66}}, {"line": "C 1s", "atom": "C3", "which_is": "C in EtOH, bonded to 3 H and C", "atoms_like_it_with_itself": 1, "bond_lengths_ang": {"H": [1.09, 1.09, 1.09], "C": [1.5]}, "height_over_the_clean_face's_outermost_heavy_atom_ang": 2.3, "binding_energy_eV": {"r²SCAN": 290.72, "HSE06": 290.74, "PBEsol": 290.7}, "shifts": [{"from": "free EtOH's C bonded to 3 H and C", "eV": {"r²SCAN": -0.02, "HSE06": -0.01, "PBEsol": -0.07}, "initial-state_part_in_r²SCAN_eV": 0.93, "final-state_part_in_r²SCAN_eV": -0.95}], "in_r²SCAN": {"bader_charge_without_and_with_the_hole_e": [-0.01, -1.12], "species'_gain_of_bader_electrons_with_the_hole": 0.08, "correction_for_the_hole's_images_already_included_eV": 3.84}}, {"line": "Al 2p3/2", "atom": "Al4", "which_is": "surface Al bonded to 3 N, and to O of the species", "atoms_like_it_with_itself": 1, "bond_lengths_ang": {"N": [1.89, 1.9, 1.9], "species O": [1.84]}, "height_over_the_clean_face's_outermost_heavy_atom_ang": -1.7, "binding_energy_eV": {"r²SCAN": 80.33, "HSE06": 80.36, "PBEsol": 80.15}, "shifts": [{"from": "the substrate's own line", "eV": {"r²SCAN": 0.29, "HSE06": 0.3, "PBEsol": 0.27}, "initial-state_part_in_r²SCAN_eV": 0.04, "final-state_part_in_r²SCAN_eV": 0.25}], "in_r²SCAN": {"bader_charge_without_and_with_the_hole_e": [2.43, 2.75], "correction_for_the_hole's_images_already_included_eV": 3.08}}, {"line": "F 1s", "atom": "F5", "which_is": "surface F bonded to Al", "atoms_like_it_with_itself": 3, "bond_lengths_ang": {"Al": [1.67]}, "height_over_the_clean_face's_outermost_heavy_atom_ang": 0.0, "binding_energy_eV": {"r²SCAN": 690.59, "HSE06": 690.53, "PBEsol": 690.54}, "in_r²SCAN": {"bader_charge_without_and_with_the_hole_e": [-0.86, -0.01], "range_of_the_like_atoms'_initial-state_shifts_from_this_one_eV": [-0.06, 0.14], "correction_for_the_hole's_images_already_included_eV": 3.27}}, {"line": "Al 2p3/2", "atom": "Al6", "which_is": "surface Al bonded to 3 N and F", "atoms_like_it_with_itself": 2, "bond_lengths_ang": {"N": [1.86, 1.88, 1.93], "F": [1.95]}, "height_over_the_clean_face's_outermost_heavy_atom_ang": -1.8, "binding_energy_eV": {"r²SCAN": 81.04, "HSE06": 81.1, "PBEsol": 80.82}, "shifts": [{"from": "the substrate's own line", "eV": {"r²SCAN": 1.0, "HSE06": 1.04, "PBEsol": 0.94}, "initial-state_part_in_r²SCAN_eV": 0.73, "final-state_part_in_r²SCAN_eV": 0.27}], "in_r²SCAN": {"bader_charge_without_and_with_the_hole_e": [2.42, 2.66], "correction_for_the_hole's_images_already_included_eV": 3.0}}], "agreement_of_the_functionals": {"shifts_whose_sign_they_agree_on": 4, "shifts_whose_sign_they_disagree_on": 0, "other_shifts_within_0.1_eV_of_zero_in_one_or_more": 1, "their_mean_span": "0.09 eV, or 17% of the shifts' mean size"}, "clean_face's_top_atoms'_binding_energies_in_r²SCAN_eV": ["F bonded to Al, 0.0 Å deep: 690.78", "Al bonded to 3 N and 2 F, 1.7 Å deep: 81.33", "F bonded to 2 Al, 0.5 Å deep: 692.13", "Al bonded to F and 3 N, 1.7 Å deep: 80.08", "Al bonded to F and 3 N, 1.8 Å deep: 80.69"], "structure": {"about": "In Å, with z along the outward normal. The atoms with lines are numbered, and the rest of the species and the slab's nearest atoms follow.", "cell_ang": [[10.752, 0.0, 0.0], [-5.376, 9.311, 0.0], [0.0, 0.0, 25.0]], "atoms": ["O1 0.00 0.00 0.00", "C2 -0.61 0.30 1.31", "C3 0.49 0.70 2.27", "Al4 -0.48 0.02 -1.78", "F5 4.86 -6.29 -0.10", "Al6 5.08 -2.93 -1.87", "H 1.00 1.59 1.91", "H 1.21 -0.10 2.39", "H 0.04 0.91 3.24", "H -1.14 -0.60 1.62", "H -1.30 1.11 1.13", "H 0.86 -0.47 0.15", "F 2.20 -1.41 -0.14", "Al 4.94 -6.16 -1.76", "N 6.82 -3.09 -2.49", "N 4.03 -1.46 -2.39", "N -1.34 1.59 -2.40", "N -1.39 -1.54 -2.35", "N 1.31 0.01 -2.43", "N 4.10 -4.53 -2.32", "F 5.97 -1.74 -0.59", "F -2.72 0.14 -0.56", "F 2.52 1.55 -0.21", "Al 2.23 -1.52 -1.83", "Al 7.52 -1.44 -1.77", "F -0.50 -2.99 -0.08", "N 6.71 -6.18 -2.42", "Al 6.76 -3.09 -4.34", "Al -3.13 1.42 -1.84", "Al 4.03 -1.51 -4.30", "N 4.94 -3.06 -4.91", "Al -1.36 -1.54 -4.26", "Al -1.33 1.58 -4.28", "Al 4.96 0.13 -1.89", "Al 7.64 -4.65 -1.80", "Al 4.06 -4.61 -4.25"]}, "run_times": ["the ground state of a slab in VASP, in PBEsol and then r²SCAN and then HSE06, with its answer to a field (123 atoms): 705 s on 16 vCPUs (Intel Xeon).", "a core hole of a slab in VASP, in PBEsol and then r²SCAN and then HSE06, 6 runs (123 atoms): 381 to 534 s each on 16 vCPUs (AMD EPYC, Intel Xeon)."]}